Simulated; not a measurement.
{"formula": "HfPdGa", "space_group": "P-62c", "property": "electron–phonon coupling and superconductivity", "method": {"name": "Harmonic phonons and their coupling to the electrons by linear response in PBEsol, with spin–orbit coupling, and then the isotropic Eliashberg equations, with an assumed μ* of 0.13, the conventional value (arXiv:cond-mat/9604124), which we take at the phonons' root mean square energy", "program": "dft", "known_error": "In our tests on 11 heavy superconductors it gave 0.4 to 3.4 times the measured transition temperatures, and typically 0.8 times."}, "notes": ["The mesh of phonons stands for a supercell 14 Å wide. The electrons' smearing of 0.4 eV, with which the phonons were calculated, can hide a weak charge-density wave. For the sums over the Fermi surface, the phonons and their coupling were interpolated onto a much denser mesh.", "Our own script gets the gap at 0 K, which is Δ and not 2Δ, from the isotropic transition by Mitrović's fit, the coherence length from that gap, and the penetration depth from λ and the plasma energy, as means over directions for a crystal without defects.", "It's in PBEsol since we don't run r²SCAN's linear response with spin–orbit coupling."], "caution": "Some of these results are doubtful; see the notes after them.", "values": {"electron_phonon_coupling_lambda": 0.5, "lambda_by_the_element_that_moves": {"Hf": 0.19, "Pd": 0.18, "Ga": 0.12}, "three_lowest_branches_share_of_lambda_percent": 37, "most_strongly_coupled_share_of_the_zone_that_gives_half_of_lambda_percent": 27, "superconducting_temperature_K": 0.65, "superconducting_temperature_at_other_mu_star_K": {"0.10": 1.1, "0.16": 0.33}, "superconducting_temperature_anisotropic_K": 0.71, "superconducting_temperature_by_mcmillans_formula_K": 0.77, "superconducting_temperature_by_allen_and_dynes_formula_K": 0.79, "superconducting_gap_meV": 0.099, "london_penetration_depth_nm": 140, "coherence_length_nm": 330, "sommerfeld_coefficient_with_phonon_enhancement_mJ_per_K2_per_mol_of_formula_units": 4.0, "states_of_both_spins_at_fermi_level_per_eV_per_atom": 0.38, "plasma_energy_eV": 1.8, "root_mean_square_fermi_speed_1e6_m_per_s": 0.23, "coupling_weighted_logarithmic_mean_phonon_energy_meV": 9.3, "coupling_weighted_root_mean_square_phonon_energy_meV": 12, "lambda_times_mean_square_phonon_energy_meV2": 76, "phonon_energy_below_which_half_of_lambda_lies_meV": 10, "highest_phonon_energy_meV": 30}, "structure": {"cell": {"a": 7.152, "c": 6.922}, "sites": [["Hf", "6h", 0.0216, 0.409, 0.25], ["Pd", "2b", 0, 0, 0.25], ["Pd", "4f", "1/3", "2/3", 0.5318], ["Ga", "6g", 0.7314, 0, 0]], "relaxed_in": "r²SCAN", "starting_structure": "a measured one from the Crystallography Open Database"}, "ground_state": {"method": "r²SCAN", "program": "dft", "energy_above_hull_meV_per_atom": 5, "magnetic_order": "none"}, "notes_on_the_results": {"notes": ["The values aren't for the structure given, but for the one to which it relaxes again in PBEsol without spin–orbit coupling, where its volume is 1.7% smaller.", "The anisotropic transition temperature is from equations that let the gap vary over the Fermi surface, and follow the density of states away from the Fermi level. At a quarter of that temperature, the middle 90% of the states at the Fermi level have gaps of 0.089 to 0.131 meV, a spread of 40% of their mean. With a transition under 1 K, that spread is unsure, and isn't among the values.", "With an eighth of the points on the mesh for the Fermi surface, λ comes out 7% lower, and the transition 0.2 K lower. That is usually mostly the coarser mesh's own error, and no error bar. The full mesh's density of states is within 3% of the converged one. The phonons' own mesh wasn't refined.", "The remaining notes are on the crystal's structure and ground state.", "The crystal lies 5 meV per atom above another structure of this formula, one built by analogy with a form of HfPdGe, in space group P2_1/m."]}, "run_times": {"this_property": ["PBEsol single point, 2 runs (18 atoms): 26 s (4×4×4 k-mesh) and 65 s (7×7×7 k-mesh) on 4 vCPUs (Intel Xeon).", "PBEsol relaxation (18 atoms, 162 k-points, 6 steps): 33 s on 16 vCPUs (Intel Xeon).", "PBEsol+SOC DFPT electron–phonon coupling with its ground state, Boltzmann resistivity and Eliashberg equations (18 atoms, 4×4×4 k-mesh, 2×2×2 q-mesh, 12×12×12 fine k- and q-mesh): 2.7 h on 60 vCPUs (Intel Xeon).", "Together these used 161 vCPU-hours."]}}